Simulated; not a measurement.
{"material": "amorphous SiO₂/largely crystalline HfO₂ with an oxide layer of 75% Nb and 25% Zr", "family": "dipole layers between amorphous silica and largely crystalline hafnia", "design": {"dopant": "Nb", "codopant": "Zr", "share": 25}, "added_cations_1e14_per_cm2": {"Nb": 5.44, "Zr": 1.81}, "method": "Learned potentials made this structure. NEP89 quenched the two films, and PET-MAD relaxed them, and then, with every mass set to 25 u, melted the middle of the stack at 5000 K, held it at 3200 K for 4.5 ps, cooled it to 1400 K in 9 ps and then to 100 K, and relaxed it. r²SCAN at 500 eV (PAW, Γ point, dipole correction) then relaxed it for up to 12 steps, towards 0.12 eV/Å. Atoms tagged 0 stayed where the potentials put them, and those tagged 2 moved as one body. The undoped stacks' and crystalline oxides' values were calculated beforehand in the DFT code, with the same PAW files. A threshold shift is the vacuum step of a blank, which is the same stack with a layer of HfO₂, less this stack's.", "check_against_measurements": "This method missed its check: for six elements, differences between mean shifts were 0.32 V off, where 0.25 was allowed and predicting no change gives 0.44. That supports a large change's direction, and not its size. The other quantities are unchecked. No measured shift was compared for Nb. No measured shift was compared for Zr.", "limits": "There is no silicon channel, gate metal or fixed charge, and the layer was put at the interface by hand. The potentials have no explicit long-range electrostatics. PET-MAD's energies favour large dipoles more than r²SCAN's do, so it probably exaggerates differences between layers. The slab's free faces can set its gap. The melt's height is fixed by an assumed volume for each oxide, which the added thickness mostly repeats.", "note": "This is one small glass. Its step scatters from glass to glass by 0.6 to 1.2 V, depending on the layer, so only the mean of many is a prediction. A state's shares are as the DFT code divides it among the atoms, and another division would give other shares.", "zero_of_the_shifts": "The blank only adds HfO₂ to HfO₂, which should shift nothing, yet its vacuum step lies 0.26 ± 0.05 V from that of the stack with no layer, for an unknown cause. So the zero of these shifts is unsure by about that much, and those from the blank were mostly more negative than the measured ones. This layer's mean shift is negative from the blank and positive from the stack with no layer, so the calculation doesn't show which way it moves a threshold.", "threshold_shift_of_all_cells_V": {"mean": -0.156, "standard_error": 0.06, "cells": 126, "mean_from_the_stack_with_no_layer": 0.112}, "r2SCAN": {"vacuum_step_hafnia_less_silica_eV": -2.082, "slab_gap_eV": 3.295, "highest_filled_state_shares": {"O": 0.96, "Si": 0.02, "Hf": 0.0, "Nb": 0.01, "Zr": 0.01}, "lowest_empty_state_shares": {"O": 0.34, "Si": 0.0, "Hf": 0.02, "Nb": 0.59, "Zr": 0.04}, "threshold_shift_V": 0.911, "largest_force_left_eV_per_angstrom": 0.056, "dopants": {"Nb": {"effective_coordination_number": 4.41, "oxygen_bond_angstrom": 1.901, "share_of_its_oxygens_on_Si": 0.17, "share_of_its_oxygens_on_Hf": 0.39}, "Zr": {"effective_coordination_number": 5.25, "oxygen_bond_angstrom": 2.086, "share_of_its_oxygens_on_Si": 0.25, "share_of_its_oxygens_on_Hf": 0.25}}, "Si_O_Si_bridges": 45, "oxygens_on_one_Si": 6, "O_O_bonds": 0}, "structure_from_the_learned_potentials": {"cell_angstrom": [10.5, 10.5, 30.0], "elements": "O O O O O Si Si O O O O O O O Si O O Si O O O Si Si Si Si O O Si O O O Si O Si O O O O O O O Si O O O Si O Si O O Si Si O O Si O Si O O Si Si O O O Si O Si O O Si O Si Hf Hf Hf Hf Hf O O O O Hf O O Hf O Hf Hf Hf O O O O Hf O Hf O O O O O O O O O O O O O O O Hf Hf O Hf O Hf O O O Hf O Hf O O O O Hf O Hf O Hf Hf Hf O O O O O O O O O Hf O Nb Zr Nb O O Nb O O O O O O Nb O O Nb O O O O O O O Zr O Nb", "tags": "111011110011111000011110100010110000011011011000010000010010110001100001212121212122212122111222111222212211211212212212111122111111212212212211111111111111111111111111111", "positions_angstrom": [[4.043, 6.337, 18.096], [2.464, 8.398, 10.848], [2.206, 4.541, 10.227], [6.349, 4.383, 5.933], [7.046, 8.963, 9.469], [3.542, 8.664, 12.036], [1.881, 4.003, 11.76], [4.926, 7.919, 11.575], [3.03, 7.819, 6.285], [0.044, 4.913, 8.663], [10.214, 0.329, 10.109], [8.169, 4.256, 11.884], [8.252, 10.01, 11.665], [5.778, 5.354, 11.762], [3.174, 1.127, 11.14], [4.617, 9.996, 6.454], [5.6, 1.878, 5.939], [1.66, 4.864, 8.72], [2.139, 3.711, 7.687], [2.303, 5.058, 12.928], [7.472, 7.46, 11.596], [6.59, 3.946, 11.704], [2.48, 9.277, 9.5], [7.954, 4.515, 6.197], [6.033, 6.825, 11.127], [3.749, 8.804, 8.634], [10.024, 2.492, 7.619], [2.183, 3.877, 6.066], [6.409, 3.158, 10.279], [4.959, 3.397, 8.012], [0.305, 10.116, 12.517], [9.398, 3.29, 11.518], [3.728, 3.622, 5.637], [8.817, 10.15, 6.333], [9.662, 0.844, 5.602], [1.021, 2.878, 5.471], [1.15, 9.013, 8.632], [7.808, 10.346, 17.035], [6.2, 6.564, 9.517], [2.187, 6.271, 8.124], [0.262, 4.008, 11.896], [6.873, 3.301, 14.616], [5.723, 0.973, 8.412], [9.496, 8.372, 10.031], [2.438, 0.351, 9.909], [6.803, 7.678, 8.484], [1.872, 5.429, 5.658], [10.202, 9.527, 9.116], [5.679, 7.827, 7.315], [5.873, 3.924, 15.725], [5.149, 3.364, 6.385], [10.038, 2.383, 5.991], [9.385, 9.998, 7.834], [8.171, 4.303, 7.813], [5.798, 0.552, 6.83], [4.336, 1.929, 10.374], [9.48, 3.697, 8.561], [8.848, 3.365, 5.451], [9.339, 1.824, 12.205], [4.233, 8.568, 7.12], [8.058, 8.701, 10.738], [9.229, 3.001, 9.95], [7.244, 10.468, 6.45], [8.555, 5.945, 5.681], [9.135, 7.288, 6.4], [6.248, 3.162, 13.126], [5.38, 2.37, 9.241], [8.223, 7.359, 7.759], [0.26, 7.228, 6.578], [1.817, 6.752, 6.613], [8.934, 8.699, 5.598], [9.652, 0.347, 11.63], [0.953, 1.328, 24.113], [5.257, 4.718, 20.251], [3.548, 3.078, 23.028], [10.432, 8.337, 20.46], [8.796, 6.578, 23.005], [3.832, 3.157, 20.843], [2.431, 4.827, 22.732], [6.6, 8.227, 18.742], [7.676, 4.829, 22.72], [2.494, 2.973, 19.068], [4.919, 3.082, 24.501], [7.361, 10.072, 24.538], [6.213, 1.326, 24.124], [9.025, 10.055, 20.834], [3.549, 6.58, 23.025], [7.976, 3.165, 19.053], [8.794, 10.078, 23.004], [2.105, 3.076, 24.549], [6.712, 4.809, 18.675], [1.296, 1.223, 18.928], [0.486, 0.367, 16.387], [6.213, 4.828, 24.121], [10.163, 3.078, 24.48], [0.957, 4.826, 24.115], [6.363, 1.606, 18.322], [8.234, 4.203, 14.686], [3.798, 1.286, 19.031], [4.958, 1.334, 22.542], [4.958, 8.328, 22.541], [7.362, 6.578, 24.536], [2.104, 6.578, 24.542], [3.961, 8.543, 18.94], [7.677, 8.327, 22.717], [10.205, 1.331, 22.523], [6.415, 3.035, 20.49], [2.095, 0.527, 14.485], [10.206, 8.332, 22.525], [2.996, 7.705, 15.999], [9.006, 1.257, 18.856], [6.215, 8.326, 24.12], [7.873, 6.553, 19.056], [7.361, 3.079, 24.538], [0.957, 8.329, 24.112], [3.84, 6.558, 20.84], [3.546, 10.081, 23.024], [4.917, 10.081, 24.496], [6.342, 10.169, 20.375], [2.102, 10.079, 24.545], [2.523, 10.114, 19.346], [1.046, 6.606, 20.825], [5.178, 1.378, 20.423], [3.852, 10.062, 20.942], [10.164, 6.579, 24.479], [4.917, 6.58, 24.501], [9.051, 3.079, 20.798], [5.321, 8.301, 20.434], [9.129, 8.311, 18.896], [2.488, 6.726, 19.365], [1.063, 3.048, 20.597], [0.064, 4.834, 20.452], [8.794, 3.079, 23.005], [10.415, 1.294, 20.421], [2.43, 1.33, 22.73], [10.206, 4.826, 22.527], [6.34, 6.49, 20.53], [2.432, 8.332, 22.731], [4.956, 4.833, 22.542], [1.045, 10.075, 20.793], [10.161, 10.084, 24.478], [7.677, 1.328, 22.726], [9.022, 6.568, 20.814], [7.89, 9.894, 19.05], [3.259, 5.144, 15.632], [5.946, 0.914, 16.601], [2.069, 6.48, 14.425], [9.243, 4.9, 16.179], [8.371, 6.289, 16.921], [7.163, 1.79, 15.306], [4.655, 4.982, 16.746], [4.275, 3.969, 18.431], [4.35, 1.577, 15.992], [3.011, 7.905, 13.348], [9.277, 0.165, 14.606], [0.328, 5.442, 15.473], [2.886, 10.084, 17.262], [2.412, 1.057, 16.281], [1.395, 8.348, 18.972], [1.666, 4.927, 19.0], [4.441, 8.042, 16.987], [8.945, 3.105, 17.008], [2.365, 2.389, 11.86], [0.628, 8.112, 14.621], [5.404, 9.643, 16.427], [5.534, 6.683, 16.249], [2.099, 2.73, 17.017], [9.288, 4.833, 18.874], [9.148, 1.113, 16.381], [3.682, 10.348, 12.091], [0.485, 9.918, 14.394]]}, "structure_after_r2SCAN": {"cell_angstrom": [10.5, 10.5, 30.0], "elements": "O O O O O Si Si O O O O O O O Si O O Si O O O Si Si Si Si O O Si O O O Si O Si O O O O O O O Si O O O Si O Si O O Si Si O O Si O Si O O Si Si O O O Si O Si O O Si O Si Hf Hf Hf Hf Hf O O O O Hf O O Hf O Hf Hf Hf O O O O Hf O Hf O O O O O O O O O O O O O O O Hf Hf O Hf O Hf O O O Hf O Hf O O O O Hf O Hf O Hf Hf Hf O O O O O O O O O Hf O Nb Zr Nb O O Nb O O O O O O Nb O O Nb O O O O O O O Zr O Nb", "tags": "111011110011111000011110100010110000011011011000010000010010110001100001212121212122212122111222111222212211211212212212111122111111212212212211111111111111111111111111111", "positions_angstrom": [[4.38, 5.936, 18.041], [2.484, 8.364, 10.861], [2.214, 4.494, 10.205], [6.349, 4.383, 5.933], [7.029, 8.956, 9.471], [3.59, 8.613, 12.032], [1.923, 3.923, 11.719], [4.952, 7.852, 11.557], [3.03, 7.819, 6.285], [0.044, 4.913, 8.663], [10.196, 0.353, 10.07], [8.222, 4.249, 11.828], [8.216, 10.027, 11.624], [5.83, 5.301, 11.736], [3.233, 1.08, 11.13], [4.617, 9.996, 6.454], [5.6, 1.878, 5.939], [1.66, 4.864, 8.72], [2.139, 3.711, 7.687], [2.404, 4.973, 12.862], [7.495, 7.443, 11.587], [6.654, 3.908, 11.614], [2.481, 9.251, 9.511], [7.954, 4.515, 6.197], [6.07, 6.78, 11.113], [3.749, 8.804, 8.634], [10.024, 2.492, 7.619], [2.183, 3.877, 6.066], [6.471, 3.141, 10.193], [4.959, 3.397, 8.012], [0.287, 9.962, 12.361], [9.448, 3.257, 11.516], [3.728, 3.622, 5.637], [8.817, 10.15, 6.333], [9.662, 0.844, 5.602], [1.021, 2.878, 5.471], [1.15, 9.013, 8.632], [7.772, 10.018, 16.686], [6.233, 6.538, 9.504], [2.187, 6.271, 8.124], [0.313, 3.951, 11.924], [7.02, 3.048, 14.417], [5.723, 0.973, 8.412], [9.494, 8.377, 10.034], [2.459, 0.323, 9.92], [6.803, 7.678, 8.484], [1.872, 5.429, 5.658], [10.202, 9.527, 9.116], [5.679, 7.827, 7.315], [6.017, 3.567, 15.572], [5.149, 3.364, 6.385], [10.038, 2.383, 5.991], [9.385, 9.998, 7.834], [8.171, 4.303, 7.813], [5.798, 0.552, 6.83], [4.368, 1.933, 10.377], [9.48, 3.697, 8.561], [8.848, 3.365, 5.451], [9.383, 1.79, 12.22], [4.233, 8.568, 7.12], [8.051, 8.696, 10.728], [9.289, 2.977, 9.95], [7.244, 10.468, 6.45], [8.555, 5.945, 5.681], [9.135, 7.288, 6.4], [6.321, 3.017, 12.96], [5.39, 2.366, 9.221], [8.223, 7.359, 7.759], [0.26, 7.228, 6.578], [1.817, 6.752, 6.613], [8.934, 8.699, 5.598], [9.641, 0.318, 11.588], [0.889, 1.044, 23.706], [5.163, 4.504, 19.827], [3.484, 2.795, 22.622], [10.395, 8.047, 20.048], [8.732, 6.295, 22.598], [3.76, 2.877, 20.456], [2.367, 4.543, 22.326], [6.467, 7.943, 18.289], [7.612, 4.546, 22.314], [2.43, 2.672, 18.677], [4.854, 2.799, 24.095], [7.296, 9.789, 24.132], [6.148, 1.043, 23.718], [8.96, 9.775, 20.455], [3.484, 6.296, 22.619], [7.903, 2.86, 18.67], [8.73, 9.794, 22.597], [2.041, 2.792, 24.143], [6.702, 4.52, 18.298], [1.224, 0.945, 18.558], [0.519, 0.118, 16.057], [6.149, 4.544, 23.715], [10.099, 2.794, 24.073], [0.893, 4.542, 23.708], [6.33, 1.253, 17.953], [8.374, 3.938, 14.522], [3.733, 0.991, 18.639], [4.894, 1.051, 22.136], [4.894, 8.045, 22.135], [7.298, 6.295, 24.129], [2.039, 6.295, 24.135], [3.88, 8.237, 18.572], [7.613, 8.044, 22.311], [10.141, 1.048, 22.117], [6.326, 2.762, 20.072], [2.075, 0.269, 14.143], [10.142, 8.049, 22.118], [3.018, 7.264, 16.11], [8.948, 0.921, 18.492], [6.15, 8.042, 23.713], [7.821, 6.286, 18.658], [7.297, 2.796, 24.131], [0.893, 8.046, 23.706], [3.744, 6.3, 20.458], [3.482, 9.798, 22.618], [4.853, 9.798, 24.09], [6.252, 9.863, 20.007], [2.038, 9.795, 24.139], [2.451, 9.825, 18.926], [1.049, 6.334, 20.353], [5.105, 1.116, 20.029], [3.765, 9.771, 20.54], [10.1, 6.296, 24.073], [4.853, 6.296, 24.095], [8.991, 2.828, 20.374], [5.229, 7.997, 20.068], [9.024, 8.042, 18.544], [2.473, 6.448, 18.853], [0.996, 2.779, 20.206], [0.044, 4.575, 20.034], [8.73, 2.795, 22.598], [10.362, 1.005, 20.035], [2.366, 1.047, 22.323], [10.141, 4.543, 22.12], [6.313, 6.238, 20.163], [2.368, 8.048, 22.325], [4.892, 4.549, 22.136], [0.98, 9.78, 20.39], [10.097, 9.8, 24.072], [7.612, 1.044, 22.32], [9.008, 6.244, 20.399], [7.795, 9.627, 18.704], [3.323, 4.807, 15.472], [5.995, 0.591, 16.199], [2.131, 6.318, 14.356], [9.313, 4.668, 16.078], [8.344, 6.102, 16.595], [7.26, 1.478, 14.965], [4.748, 4.616, 16.508], [4.264, 3.552, 18.067], [4.428, 1.309, 15.575], [3.093, 7.864, 13.376], [9.231, -0.273, 14.408], [0.418, 5.202, 15.444], [2.858, 9.839, 16.863], [2.514, 0.822, 15.869], [1.324, 8.071, 18.541], [1.664, 4.636, 18.574], [4.659, 7.717, 16.761], [8.914, 2.772, 16.743], [2.401, 2.326, 11.848], [0.631, 7.786, 14.445], [5.387, 9.328, 16.002], [5.586, 6.342, 15.939], [2.066, 2.445, 16.642], [9.301, 4.582, 18.388], [9.174, 0.804, 16.122], [3.783, 10.291, 12.044], [0.477, 9.606, 14.205]]}, "run_times": ["melt and quench of 2 cells with the learned potential PET-MAD, 64 runs (171 atoms): 4,089 to 6,558 s each on 4 vCPUs (AMD EPYC).", "r²SCAN relaxation, 128 runs (171 atoms): 105 to 1,025 s each on 16 vCPUs (AMD EPYC, Intel Xeon).", "HSE06 single point, 4 runs (171 atoms): 503 to 756 s each on 16 vCPUs (AMD EPYC)."]}